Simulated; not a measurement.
{"formula": "C15H10N2O", "space_group": "P-1", "property": "spin–orbit splittings at the band edges", "method": {"name": "r²SCAN with spin–orbit coupling", "program": "dft", "known_error": "In our tests on 11 semiconductors with no atom heavier than tellurium, r²SCAN's split-off energies were typically 5% under the measured ones (in Carrier and Wei, arXiv:cond-mat/0403409), while its gaps are usually too narrow, and its spin splittings have had only one test against measurement (Sakano et al., arXiv:1205.3005)."}, "notes": ["The bands, and so the gap, were made self-consistent with spin–orbit coupling, with no atom moved.", "The crystal has an inversion, which with time reversal keeps every level twofold, so no band's spins are split.", "Coordinates of k are in the reciprocal axes of the conventional cell.", "The remaining notes are on the crystal's structure and ground state.", "In a crystal of molecules, the gap in r²SCAN+rVV10 was typically 35 to 45% narrower than by G₀W₀ in our tests."], "values": {"r²SCAN_gap_without_the_coupling_eV": 3.1, "r²SCAN_gap_with_the_coupling_eV": 3.11, "valence_top_at": "zone-boundary point k = (0, 0.5, −0.5)", "conduction_bottom_at": "near k = (−0.46, 0.46, 0.46)", "valence_spin_splitting_meV": 0, "valence_spin_splitting_coefficient_α_eV_Å": 0, "conduction_spin_splitting_meV": 0, "conduction_spin_splitting_coefficient_α_eV_Å": 0}, "structure": {"cell": {"a": 6.609, "b": 8.778, "c": 9.586, "alpha": 91.95, "beta": 92.56, "gamma": 93.07}, "sites": [["C", "2i", -0.0189, 0.0837, 0.1681], ["C", "2i", 0.0164, 0.201, 0.0772], ["C", "2i", 0.1418, 0.0021, 0.2188], ["C", "2i", 0.2124, 0.2374, 0.0361], ["C", "2i", 0.2375, 0.2691, 0.5533], ["C", "2i", 0.2452, 0.3555, 0.9295], ["C", "2i", 0.2447, 0.3555, 0.6795], ["C", "2i", 0.2404, 0.3405, 0.4278], ["C", "2i", 0.2564, 0.5151, 0.6783], ["C", "2i", 0.2511, 0.5001, 0.4239], ["C", "2i", 0.2594, 0.5867, 0.5506], ["C", "2i", 0.2571, 0.5699, 0.2929], ["C", "2i", 0.2732, 0.7487, 0.5484], ["C", "2i", 0.3379, 0.0379, 0.1786], ["C", "2i", 0.3732, 0.1554, 0.0872], ["H", "2i", 0.1083, 0.7383, 0.9676], ["H", "2i", 0.1714, 0.9467, 0.8019], ["H", "2i", 0.1244, 0.4358, 0.9291], ["H", "2i", 0.1143, 0.9101, 0.289], ["H", "2i", 0.2323, 0.1455, 0.5561], ["H", "2i", 0.2356, 0.2734, 0.3308], ["H", "2i", 0.2642, 0.5848, 0.7738], ["H", "2i", 0.3929, 0.4175, 0.945], ["H", "2i", 0.4625, -0.0264, 0.2182], ["H", "2i", 0.525, 0.1818, 0.0525], ["O", "2i", 0.2399, 0.2747, 0.795], ["N", "2i", 0.2635, 0.6214, 0.1834], ["N", "2i", 0.2845, 0.8804, 0.5459]], "relaxed_in": "r²SCAN+rVV10", "starting_structure": "a measured one from the Crystallography Open Database"}, "ground_state": {"method": "r²SCAN+rVV10", "program": "dft", "energy_above_hull_meV_per_atom": 273, "magnetic_order": "none"}, "notes_on_the_results": {"notes": ["Without the coupling, neither edge is a threefold level that lies clear of the other bands, so no split-off energy is given.", "The remaining notes are on the crystal's structure and ground state.", "Its volume ends 8% smaller than in the measured structure from which it began. The calculation leaves out thermal and zero-point expansion."]}, "run_times": {"this_property": ["r²SCAN single point, 2 runs (56 atoms): 13 s (20 k-points) and 29 s (72 k-points) on 16 vCPUs (Intel Xeon).", "r²SCAN single point with band energies, 2 runs (56 atoms, 20 k-points): 13 s (bands at 86 k-points) and 14 s (bands at 39 k-points) on 16 vCPUs (AMD EPYC).", "r²SCAN+SOC single point with band energies (56 atoms, 20 k-points, with a search for the band edges over many further k-points): 30 s on 16 vCPUs (Intel Xeon).", "Together these used 26 vCPU-minutes."]}}